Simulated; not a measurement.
{"formula": "Y6AuSe2S3", "space_group": "C2/m", "property": "Mössbauer parameters", "of": {"nucleus": "197Au"}, "method": {"name": "r²SCAN", "program": "dft", "known_error": "Those of linear gold(I) were 11 to 38% too small, and those of square-planar gold(III) up to 1.9 mm/s off, most of all where the measured one is near zero."}, "notes": ["Spin–orbit coupling is left out, which can move the gradients at and beside Au. In our tests it moved some heavy elements' by next to nothing, and Bi's in Bi₂Se₃ by over half.", "The line was fitted to shifts from −1.47 to +2.45 mm/s, so one outside that range may be further off."], "values": {"sites": {"Au": {"isomer_shift_mm_per_s": null, "quadrupole_splitting_mm_per_s": -0.42, "Vzz_1e21_V_per_m2": -3.88, "asymmetry": 0.28, "Vzz_axis": "along c"}}}, "structure": {"cell": {"a": 6.964, "b": 12.066, "c": 6.939, "beta": 109.5}, "sites": [["Y", "4i", 0.2421, 0, 0.7382], ["Y", "8j", 0.2497, 0.335, 0.7418], ["Au", "2a", 0, 0, 0], ["Se", "4g", 0, 0.3347, 0], ["S", "2d", 0, 0.5, 0.5], ["S", "4h", 0, 0.1712, 0.5]], "relaxed_in": "r²SCAN", "starting_structure": "a calculated one from the Alexandria database"}, "ground_state": {"method": "r²SCAN", "program": "dft", "energy_above_hull_meV_per_atom": 8, "magnetic_order": "none"}, "notes_on_the_results": {"notes": ["The parameters are for atoms at rest. Velocities are for the γ ray of 77.3 keV. The splitting has the sign of eQVzz, for the ground level's tabulated quadrupole moment Q of +547 mb (Stone, IAEA, INDC(NDS)-0833, 2021).", "At Au the isomer shift comes out as +8.27 mm/s.", "At Au, a coarser mesh of k-points changes the quadrupole splitting by 0.08 mm/s.", "By Löwdin's projections in the DFT code, Au's d orbitals hold 9.52 electrons, and dxy + dx²−y² − (dxz + dyz)/2 − dz² is +0.01, with z along the axis of Vzz. These counts move charge from anions to cations, so they compare only between sites with like neighbours, and to about 0.03 electron. A positive imbalance makes Vzz more positive, but uneven p orbitals, which aren't counted, often outweigh it.", "The isomer shift is against a source in Pt, from the density at the nucleus by a straight line that is fitted to the measured shifts of 12 sites. It misses those by nearly a fifth of their range, so the shift isn't given as a value."]}, "run_times": {"this_property": ["r²SCAN single point with electric field gradients (12 atoms, 9×9×9 k-mesh): 2.6 min on 4 vCPUs (Intel Xeon).", "r²SCAN single point with electric field gradients on a coarser k-mesh as a check (12 atoms, 288 k-points): 54 s on 4 vCPUs (Intel Xeon).", "r²SCAN single point (12 atoms, 288 k-points): 20 s on 16 vCPUs (AMD EPYC).", "Together these used 19 vCPU-minutes."]}}